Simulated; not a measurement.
{"reaction": "Pd(iPr-amd)2 + H2O → Pd(OH)(iPr-amd) + HiPr-amd", "what": "Exchange of iPr-amd in bis(N,N'-diisopropylacetamidinato)palladium with H2O, in the gas", "ligands": {"iPr-amd": "N,N'-diisopropylacetamidinato", "OH": "hydroxo"}, "about": "Each species is calculated as one uncharged molecule in vacuum, in its lowest form found, whatever its form in a real solid, liquid or vapour. Molecules are chosen to fill series, and some have never been made.", "series": ["Exchange of iPr-amd in M(iPr-amd)2 with H2O, in the gas", "Exchange of X in PdX2 with H2O, in the gas"], "method": {"program": "The DFT code, in Gaussian basis sets, with all electrons and scalar relativity (X2C).", "structures": "Shapes, conformers and spins were searched with the learned potential OrbMol-v2. The lowest few of each spin were then relaxed in PBE0-D3(BJ), which also gave the harmonic vibrations. That used x2c-TZVPPall on C and H, and the energies' basis on other atoms.", "energies": "Single points on those structures, each with a search for lower electronic states, in x2c-TZVPPall (quadruple zeta from K on) with added diffuse functions, and with no counterpoise correction. Open shells are unrestricted, and so is a singlet where that lowers it. Each species has the spin that is lowest in ωB97M-V, which is the main method. ωB97M(2) is a double hybrid. Its second-order term can fail badly for a partly filled d shell, above all in the first row.", "thermal_terms": "An ideal gas at 1 bar, of rigid rotors with PBE0-D3(BJ)'s unscaled harmonic vibrations. The entropy of modes under about 100 cm⁻¹ is damped by Grimme's formula. Only one conformer counts, so entropies and free energies of floppy molecules are rough. All the methods share these terms, and the spin–orbit shift.", "charges_and_bond_orders": "Intrinsic charges and spin populations come from the DFT code's own form of intrinsic atomic orbitals, and bond orders are Wiberg–Mayer indices in similar orbitals.", "spin_orbit_coupling": "Its shift is that of self-consistent two-component PBE0, in a triple-zeta basis with spin–orbit core potentials on heavy atoms. A light degenerate radical has its first-order lowering instead, and a free F, Cl or Br atom has its hydride's shift plus that lowering (an atom's from the DFT code's built-in PBE atom)."}, "check_against_measurements": "This reaction counts as unchecked, as the check had too few cases like it. On 30 measured exchange enthalpies (nearly all the mean, per ligand, of replacing all of a centre's halides, methyls or hydrides with HF or water), ωB97M-V is off by a mean of 5 kJ/mol (11%), and passes the marks that were set beforehand.", "check_of_the_search": "Of 139 random reactions that were searched again, with 2.5 times the effort and other random starts, 0 of 263 species and 2 of 32 saddles came out over 4 kJ/mol lower. The largest fall in a barrier was 41 kJ/mol (13%). The reaction enthalpies moved by a mean of 0.1 kJ/mol (0.04%). That leaves out 1 whose repeat hadn't ended.", "products_less_reactants": {"enthalpy_at_298_K_kJ_per_mol": {"ωB97M-V": 108.7, "PBE0-D3(BJ)": 110.8, "r²SCAN-D4": 99.6, "ωB97M(2)": 118.3}, "agreement": "The 4 values agree on its sign. They span 19 kJ/mol, or 17% of ωB97M-V's.", "its_parts_kJ_per_mol": {"ωB97M-V electronic energy": 109.2, "spin–orbit shift": -0.4, "PBE0-D3(BJ) zero-point energy": 4.0, "heating to 298 K": -4.1}, "PBE0-D3(BJ)_entropy_at_298_K_J_per_mol_K": 72, "ωB97M-V_Gibbs_energy_at_1_bar_kJ_per_mol": {"298 K": 87, "500 K": 72, "700 K": 56}, "D3(BJ)_dispersion's_part_of_PBE0's_value_kJ_per_mol": 26.3}, "barrier": {"path": "One step, in the reactant's spin, in which one molecule of the co-reactant binds to the centre, and passes a hydrogen to the leaving ligand's donor atom. No other mechanism was searched, and one may be faster. Any complex of the two reactants isn't calculated here. Where a Lewis acid meets a base such as NH3 or H2O, the barrier from their complex can be higher by 100 kJ/mol or more.", "search": "It's the lowest found in 48 tries with the learned potential OrbMol-v2, refined in PBE0-D3(BJ). Only the potential's own saddle, which lies close by, was followed downhill to both sides.", "check_against_measurements": "This kind of step is unchecked, as the check had no such case. A check on 9 measured activation energies (of β-hydride elimination from alkyls of B, Al and Ga, and of the decay of SiH4, Si2H6 and GeH4) missed its marks, as only 5 gave a saddle in PBE0. With ωB97M-V added for such saddles, 9 of the same cases give one, and ωB97M-V is off by a mean of 10 kJ/mol (6.3%), and most on Si2H6, whose saddle lies under its products. Its changes between like molecules are 83% off, and too few are clear for a verdict.", "notes": ["In enthalpy the saddle lies below the separate products, so parting those takes more than this barrier."], "from_the_separate_reactants_to_the_saddle_without_tunnelling": {"enthalpy_at_298_K_kJ_per_mol": {"ωB97M-V": 27.3, "PBE0-D3(BJ)": 29.4, "r²SCAN-D4": 20.4, "ωB97M(2)": 33.1}, "agreement": "The 4 values agree on its sign. They span 13 kJ/mol, or 47% of ωB97M-V's.", "its_parts_kJ_per_mol": {"ωB97M-V electronic energy": 25.5, "spin–orbit shift": -0.3, "PBE0-D3(BJ) zero-point energy": 7.6, "heating to 298 K": -5.5}, "PBE0-D3(BJ)_entropy_at_298_K_J_per_mol_K": -155, "ωB97M-V_Gibbs_energy_at_1_bar_kJ_per_mol": {"298 K": 74, "500 K": 105, "700 K": 136}, "D3(BJ)_dispersion's_part_of_PBE0's_value_kJ_per_mol": -14.8}, "saddle_in_PBE0-D3(BJ)": {"imaginary_wavenumber_cm⁻¹": 145, "breaking": [{"bond": "O–H", "length_Å": 0.996, "order": 0.69}, {"bond": "Pd–N", "length_Å": 2.542, "order": 0.13}], "forming": [{"bond": "N–H", "length_Å": 1.708, "order": 0.15}, {"bond": "Pd–O", "length_Å": 2.546, "order": 0.12}], "moving_hydrogen's_intrinsic_charge_e": 0.36, "centre's_intrinsic_charge_e": 0.72, "atoms_Å": "Pd 0.000 0.000 0.000; C -1.080 -0.453 3.407; C -1.565 -1.408 2.324; C -1.988 -2.758 2.897; N -0.644 -1.499 1.211; C 0.579 -2.046 1.242; C 1.037 -3.108 2.189; N 1.302 -1.501 0.297; C 2.696 -1.704 -0.001; C 2.867 -2.007 -1.482; C 3.498 -0.477 0.407; H -0.190 -0.842 3.908; H -1.852 -0.297 4.165; H -0.825 0.512 2.966; H -2.470 -0.978 1.891; H -1.227 -3.202 3.538; H -2.885 -2.622 3.505; H -2.225 -3.460 2.096; H 0.381 -3.976 2.130; H 2.051 -3.426 1.962; H 1.016 -2.742 3.216; H 3.065 -2.562 0.572; H 2.311 -2.905 -1.756; H 2.486 -1.174 -2.075; H 3.920 -2.162 -1.723; H 4.555 -0.609 0.171; H 3.401 -0.282 1.477; H 3.131 0.398 -0.132; C 2.697 3.540 -0.733; C 1.502 3.501 0.204; C 1.945 3.263 1.644; N 0.587 2.464 -0.212; C -0.718 2.594 -0.074; C -1.388 3.925 0.136; N -1.403 1.460 -0.141; C -2.848 1.391 -0.219; C -3.254 0.071 -0.852; C -3.529 1.593 1.131; H 3.406 4.314 -0.433; H 3.219 2.580 -0.727; H 2.382 3.740 -1.759; H 1.021 4.489 0.164; H 1.087 3.262 2.319; H 2.646 4.033 1.978; H 2.433 2.289 1.724; H -2.446 3.888 -0.109; H -1.298 4.235 1.180; H -0.918 4.694 -0.477; H -3.200 2.186 -0.890; H -2.831 -0.020 -1.854; H -2.884 -0.771 -0.265; H -4.341 -0.004 -0.926; H -3.207 0.836 1.845; H -3.288 2.568 1.557; H -4.615 1.526 1.029; O 0.954 0.768 -2.232; H 0.910 1.552 -1.620; H 0.165 0.823 -2.774"}}, "rates": {"method": "Transition-state theory for this one path, with no tunnelling or recrossing, for a free precursor molecule in 100 Pa of the co-reactant. It's capped where the step or its reverse would outrun the collisions of hard spheres 5 Å across. Where the two bind by over about 90 kJ/mol, most of the precursor can be held as their complex, and reacts more slowly than this. It's the forward rate alone, in the high-pressure limit, so a small molecule at a reactor's pressure can be far slower, and a surface far faster. The rates aren't checked against measurements, and an error of 10 kJ/mol changes one 8-fold at 300 °C. The methods share their entropies, whose error can be tenfold too, and isn't in the spread.", "200 °C": {"log10_of_the_rate_per_s": {"ωB97M-V": -1.5, "PBE0-D3(BJ)": -1.8, "r²SCAN-D4": -0.5, "ωB97M(2)": -2.6}, "spread_across_methods_in_powers_of_ten": 2.1, "in_ωB97M-V": {"set_by": "the products' parting", "ΔH_kJ_per_mol": 107, "log10_of_the_prefactor_of_exp(−ΔH/RT)_per_s": 10.3}}, "300 °C": {"log10_of_the_rate_per_s": {"ωB97M-V": -0.6, "PBE0-D3(BJ)": -0.7, "r²SCAN-D4": 0.1, "ωB97M(2)": -1.1}, "spread_across_methods_in_powers_of_ten": 1.2, "in_ωB97M-V": {"set_by": "the saddle", "ΔH_kJ_per_mol": 27, "log10_of_the_prefactor_of_exp(−ΔH/RT)_per_s": 1.9}}, "400 °C": {"log10_of_the_rate_per_s": {"ωB97M-V": -0.1, "PBE0-D3(BJ)": -0.3, "r²SCAN-D4": 0.4, "ωB97M(2)": -0.6}, "spread_across_methods_in_powers_of_ten": 1.0, "in_ωB97M-V": {"set_by": "the saddle", "ΔH_kJ_per_mol": 28, "log10_of_the_prefactor_of_exp(−ΔH/RT)_per_s": 2.1}}}, "species": [{"species": "Pd(iPr-amd)2", "name": "bis(N,N'-diisopropylacetamidinato)palladium", "formula": "C16H34N4Pd", "spin": "singlet", "spins_tried": ["singlet", "triplet"], "starts_relaxed": {"by the learned potential": 54, "by DFT, until clearly higher": 3}, "in_PBE0-D3(BJ)": {"bonds_to_the_centre": [{"ligand": "iPr-amd", "count": 2, "binds": "by 2 of its 2 possible donor atoms", "distances_Å": {"Pd–N": [2.04, 2.042]}, "sum_of_those_bonds'_orders": 0.87, "ligand's_intrinsic_charge_e": -0.33}], "angles_degrees": {"N–Pd–N": [64, 116, 180]}, "centre's_charge_e": {"intrinsic": 0.66, "Bader": 0.73}, "dipole_moment_D": 0.0, "highest_filled_level_eV": -5.11, "orbital_gap_eV": 4.72, "zero_point_energy_kJ_per_mol": 1285.6, "entropy_at_298_K_J_per_mol_K": 737, "strongest_harmonic_infrared_bands_[cm⁻¹,km/mol]": [[1258, 190], [1573, 203], [1589, 778], [3124, 167], [3131, 224]], "atoms_Å": "Pd 0.000 0.000 0.000; C 2.441 -2.458 -2.049; C 2.668 -1.640 -0.782; C 3.833 -2.159 0.055; N 1.468 -1.419 -0.008; C 0.665 -2.326 0.525; C 0.893 -3.805 0.593; N -0.421 -1.733 0.989; C -1.615 -2.416 1.413; C -2.124 -1.808 2.711; C -2.675 -2.377 0.319; H 2.197 -3.498 -1.827; H 3.336 -2.453 -2.675; H 1.617 -2.033 -2.626; H 2.965 -0.641 -1.110; H 3.690 -3.189 0.385; H 4.756 -2.127 -0.528; H 3.963 -1.537 0.942; H 0.732 -4.165 1.610; H 0.188 -4.325 -0.059; H 1.899 -4.072 0.290; H -1.374 -3.468 1.610; H -1.374 -1.903 3.497; H -2.328 -0.744 2.576; H -3.042 -2.297 3.042; H -3.598 -2.861 0.645; H -2.319 -2.879 -0.583; H -2.899 -1.342 0.050; C 2.124 1.809 -2.711; C 1.615 2.416 -1.412; C 2.676 2.376 -0.318; N 0.422 1.733 -0.989; C -0.665 2.326 -0.524; C -0.892 3.805 -0.592; N -1.468 1.420 0.008; C -2.668 1.640 0.782; C -2.441 2.457 2.049; C -3.833 2.160 -0.056; H 3.043 2.297 -3.042; H 2.328 0.745 -2.577; H 1.374 1.904 -3.497; H 1.375 3.468 -1.609; H 2.320 2.878 0.584; H 3.599 2.860 -0.644; H 2.900 1.341 -0.050; H -1.898 4.072 -0.289; H -0.187 4.325 0.060; H -0.730 4.166 -1.609; H -2.966 0.641 1.109; H -1.618 2.031 2.626; H -2.196 3.497 1.828; H -3.337 2.452 2.675; H -3.690 3.190 -0.385; H -3.963 1.539 -0.943; H -4.756 2.128 0.527"}}, {"species": "H2O", "name": "water", "formula": "H2O", "smiles": "O", "spin": "singlet"}, {"species": "Pd(OH)(iPr-amd)", "name": "(N,N'-diisopropylacetamidinato)(hydroxo)palladium", "formula": "C8H18N2OPd", "spin": "singlet", "spins_tried": ["singlet", "triplet"], "starts_relaxed": {"by the learned potential": 78, "by DFT, until clearly higher": 4}, "in_PBE0-D3(BJ)": {"bonds_to_the_centre": [{"ligand": "OH", "count": 1, "distances_Å": {"Pd–O": 1.924}, "bond_order": 0.61, "relaxed_force_constant_N_per_m": 290, "ligand's_intrinsic_charge_e": -0.55}, {"ligand": "iPr-amd", "count": 1, "binds": "by 2 of its 2 possible donor atoms", "distances_Å": {"Pd–N": [1.978, 2.044]}, "sum_of_those_bonds'_orders": 1.09, "ligand's_intrinsic_charge_e": -0.13}], "angles_degrees": {"N–Pd–N": [65], "N–Pd–O": [112, 175]}, "centre's_charge_e": {"intrinsic": 0.68, "Bader": 0.73}, "dipole_moment_D": 4.74, "highest_filled_level_eV": -6.09, "orbital_gap_eV": 4.08, "zero_point_energy_kJ_per_mol": 676.8, "entropy_at_298_K_J_per_mol_K": 531, "strongest_harmonic_infrared_bands_[cm⁻¹,km/mol]": [[594, 121], [834, 83], [1452, 107], [1525, 192], [1612, 210]], "atoms_Å": "Pd 0.000 0.000 0.000; O 1.531 -0.422 -1.086; H 1.316 -1.086 -1.744; C -0.926 1.362 3.319; C -1.975 0.624 2.496; C -2.155 -0.803 2.980; N -1.611 0.611 1.100; C -1.865 1.563 0.238; C -2.744 2.752 0.435; N -1.185 1.313 -0.887; C -0.770 2.322 -1.837; C 0.419 3.127 -1.329; C -0.455 1.662 -3.166; H -1.184 1.350 4.380; H 0.049 0.884 3.198; H -0.833 2.401 2.998; H -2.933 1.147 2.606; H -2.912 -1.319 2.389; H -1.217 -1.354 2.883; H -2.455 -0.823 4.030; H -2.148 3.622 0.718; H -3.271 2.992 -0.488; H -3.475 2.571 1.219; H -1.625 2.997 -1.972; H 0.700 3.897 -2.050; H 1.272 2.461 -1.182; H 0.194 3.615 -0.378; H 0.390 0.982 -3.039; H -1.311 1.092 -3.528; H -0.188 2.411 -3.914"}}, {"species": "HiPr-amd", "name": "N,N'-diisopropylacetamidine", "formula": "C8H18N2", "smiles": "CC(=NC(C)C)NC(C)C", "spin": "singlet"}], "run_times": ["search over shapes, conformers and spins, with the learned potential OrbMol-v2, 4 runs (3 to 55 atoms): 13 to 1,573 s each on 4 vCPUs (AMD EPYC).", "PBE0-D3(BJ) relaxations and vibrations, in the DFT code (55 atoms): 1,528 s on 32 vCPUs (AMD EPYC).", "single points in four functionals, with PBE0's charges and bond orders, in the DFT code, 2 runs (55 to 58 atoms): 826 to 2,017 s each on 32 vCPUs (AMD EPYC, Intel Xeon).", "PBE0-D3(BJ) relaxations and vibrations, in the DFT code (3 atoms): 7 s on 4 vCPUs (AMD EPYC).", "single points in four functionals, with PBE0's charges and bond orders, in the DFT code (3 atoms): 13 s on 4 vCPUs (AMD EPYC).", "PBE0-D3(BJ) relaxations and vibrations, in the DFT code, 2 runs (28 to 30 atoms): 95 to 1,195 s each on 16 vCPUs (AMD EPYC).", "single points in four functionals, with PBE0's charges and bond orders, in the DFT code, 2 runs (28 to 30 atoms): 60 to 849 s each on 16 vCPUs (AMD EPYC).", "PBE0 single points without and with spin–orbit coupling, in the DFT code, 2 runs (55 to 58 atoms): 89 to 158 s each on 16 vCPUs (AMD EPYC).", "PBE0 single points without and with spin–orbit coupling, in the DFT code (3 atoms): 3 s on 4 vCPUs (AMD EPYC).", "PBE0 single points without and with spin–orbit coupling, in the DFT code, 2 runs (28 to 30 atoms): 14 to 125 s each on 8 vCPUs (AMD EPYC).", "search for the saddle point, with the learned potential OrbMol-v2 (58 atoms): 4,234 s on 4 vCPUs (AMD EPYC).", "PBE0-D3(BJ) saddle search and vibrations, in the DFT code (58 atoms): 846 s on 32 vCPUs (AMD EPYC)."]}